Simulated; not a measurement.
{"material": "amorphous SiO₂/largely crystalline HfO₂ with an oxide layer of 50% Ag and 50% Ba", "family": "dipole layers between amorphous silica and largely crystalline hafnia", "design": {"dopant": "Ag", "codopant": "Ba", "share": 50}, "added_cations_1e14_per_cm2": {"Ag": 3.63, "Ba": 3.63}, "method": "Learned potentials made this structure. NEP89 quenched the two films, and PET-MAD relaxed them, and then, with every mass set to 25 u, melted the middle of the stack at 5000 K, held it at 3200 K for 4.5 ps, cooled it to 1400 K in 9 ps and then to 100 K, and relaxed it. r²SCAN at 500 eV (PAW, Γ point, dipole correction) then relaxed it for up to 12 steps, towards 0.12 eV/Å. Atoms tagged 0 stayed where the potentials put them, and those tagged 2 moved as one body. The undoped stacks' and crystalline oxides' values were calculated beforehand in the DFT code, with the same PAW files. A threshold shift is the vacuum step of a blank, which is the same stack with a layer of HfO₂, less this stack's.", "check_against_measurements": "This method missed its check: for six elements, differences between mean shifts were 0.32 V off, where 0.25 was allowed and predicting no change gives 0.44. That supports a large change's direction, and not its size. The other quantities are unchecked. No measured shift was compared for Ag. No measured shift was compared for Ba.", "limits": "There is no silicon channel, gate metal or fixed charge, and the layer was put at the interface by hand. The potentials have no explicit long-range electrostatics. PET-MAD's energies favour large dipoles more than r²SCAN's do, so it probably exaggerates differences between layers. The slab's free faces can set its gap. The melt's height is fixed by an assumed volume for each oxide, which the added thickness mostly repeats.", "note": "This is one small glass. Its step scatters from glass to glass by 0.6 to 1.2 V, depending on the layer, so only the mean of many is a prediction. A state's shares are as the DFT code divides it among the atoms, and another division would give other shares.", "zero_of_the_shifts": "The blank only adds HfO₂ to HfO₂, which should shift nothing, yet its vacuum step lies 0.26 ± 0.05 V from that of the stack with no layer, for an unknown cause. So the zero of these shifts is unsure by about that much, and those from the blank were mostly more negative than the measured ones.", "threshold_shift_of_all_cells_V": {"mean": -1.157, "standard_error": 0.089, "cells": 121, "mean_from_the_stack_with_no_layer": -0.899}, "r2SCAN": {"vacuum_step_hafnia_less_silica_eV": -0.642, "slab_gap_eV": 1.948, "highest_filled_state_shares": {"O": 0.46, "Si": 0.0, "Hf": 0.03, "Ba": 0.01, "Ag": 0.51}, "lowest_empty_state_shares": {"O": 0.43, "Si": 0.02, "Hf": 0.02, "Ba": 0.06, "Ag": 0.46}, "threshold_shift_V": -0.741, "largest_force_left_eV_per_angstrom": 0.058, "dopants": {"Ag": {"effective_coordination_number": 3.15, "oxygen_bond_angstrom": 2.301, "share_of_its_oxygens_on_Si": 0.3, "share_of_its_oxygens_on_Hf": 0.6}, "Ba": {"effective_coordination_number": 4.79, "oxygen_bond_angstrom": 2.675, "share_of_its_oxygens_on_Si": 0.13, "share_of_its_oxygens_on_Hf": 0.8}}, "Si_O_Si_bridges": 48, "oxygens_on_one_Si": 1, "O_O_bonds": 0}, "structure_from_the_learned_potentials": {"cell_angstrom": [10.5, 10.5, 29.0], "elements": "O O O O O O O O Si O Si O O O Si O Si O O Si O Si O O Si Si Si O O O Si O O O Si O Si O O O Si O O O O O O O O Si Si Si Si O Si O O O O Si O O Si O Si O Si O O O Si Si Hf O O Hf Hf O O O O Hf O O O O O Hf O Hf O O O O Hf O O Hf O Hf O Hf O O O O O O Hf O O O O Hf Hf Hf O Hf O O Hf O O O Hf O Hf O O O Hf Hf O O Hf O Hf O O O Hf O Hf O Ba O Ag Ag Ba Ba O O Ag O O Ag O Ba", "tags": "00101010110110110010100000011110010101010110100010100010111100111010101121212222121221211112112121121212221122221211212211212212212211211112121111111111111111", "positions_angstrom": [[5.346, 7.885, 5.428], [6.791, 5.822, 5.828], [6.302, 0.523, 10.364], [0.037, 2.566, 6.644], [6.388, 6.334, 11.911], [3.437, 4.273, 8.062], [8.666, 5.208, 12.076], [1.665, 0.792, 5.675], [3.685, 8.873, 11.169], [7.434, 1.06, 12.714], [1.586, 2.216, 6.438], [7.255, 5.007, 9.821], [0.542, 9.1, 10.551], [2.336, 8.826, 7.174], [7.646, 0.784, 9.464], [1.712, 3.44, 9.831], [7.77, 0.373, 6.276], [4.191, 5.452, 5.804], [6.599, 3.551, 11.95], [1.474, 7.513, 7.65], [5.073, 1.692, 12.154], [8.383, 5.905, 6.098], [7.542, 0.557, 7.872], [5.347, 9.317, 7.624], [9.937, 8.491, 5.888], [5.214, 8.133, 8.739], [2.143, 9.734, 5.813], [0.333, 3.805, 11.952], [5.004, 8.568, 12.058], [3.911, 8.421, 9.638], [10.154, 10.402, 10.85], [5.153, 6.782, 7.823], [8.458, 3.424, 7.963], [2.478, 2.235, 12.024], [2.932, 2.97, 8.878], [3.293, 10.431, 11.237], [5.375, 6.476, 6.226], [9.703, 10.248, 12.416], [8.534, 5.994, 7.723], [2.482, 7.921, 11.731], [9.028, 3.075, 6.465], [7.547, 8.772, 12.211], [9.86, 4.892, 9.732], [8.937, 9.77, 5.977], [0.367, 6.513, 11.516], [9.098, 7.178, 5.351], [3.725, 9.862, 5.372], [1.899, 6.135, 6.871], [7.877, 2.207, 10.279], [8.52, 4.809, 8.833], [6.39, 7.91, 11.478], [2.922, 4.879, 6.632], [5.168, 9.394, 5.995], [10.449, 7.977, 7.342], [8.151, 10.107, 12.954], [0.84, 8.941, 5.109], [6.42, 8.032, 9.848], [0.405, 1.326, 10.732], [8.895, 10.315, 9.872], [1.178, 2.684, 11.155], [6.382, 10.398, 5.562], [2.355, 1.893, 7.824], [1.21, 7.641, 10.72], [3.984, 2.197, 9.836], [6.654, 1.895, 11.467], [8.192, 1.866, 5.768], [3.741, 1.494, 11.295], [2.261, 3.598, 5.84], [1.584, 7.152, 9.231], [8.988, 4.465, 5.613], [10.08, 5.105, 11.32], [7.178, 4.964, 11.445], [3.938, 2.379, 23.466], [1.349, 9.389, 18.148], [2.649, 4.132, 23.836], [5.496, 7.422, 18.592], [1.272, 4.131, 22.366], [0.15, 9.381, 22.07], [7.93, 5.874, 21.876], [7.925, 9.376, 21.875], [10.364, 0.763, 16.193], [3.935, 9.379, 23.467], [10.362, 7.706, 16.155], [5.403, 5.88, 22.068], [5.089, 7.629, 23.887], [6.83, 4.152, 20.162], [2.676, 9.379, 21.884], [5.763, 4.147, 18.196], [1.67, 6.189, 18.094], [0.377, 4.112, 18.206], [5.192, 4.131, 16.324], [7.894, 7.628, 23.828], [6.748, 0.69, 20.186], [3.842, 0.284, 19.195], [1.272, 7.632, 22.368], [9.195, 9.397, 17.958], [2.644, 0.629, 23.838], [2.523, 9.37, 19.779], [1.417, 7.629, 20.26], [3.94, 5.879, 23.464], [1.545, 2.152, 18.245], [6.524, 4.131, 22.361], [4.517, 2.666, 18.888], [10.335, 7.632, 23.891], [5.091, 4.13, 23.889], [2.646, 7.632, 23.84], [9.441, 4.129, 20.052], [1.849, 4.135, 19.988], [9.183, 9.379, 23.459], [2.68, 5.883, 21.883], [0.153, 2.381, 22.07], [5.399, 9.381, 22.071], [6.987, 2.435, 18.135], [9.185, 2.38, 23.46], [5.655, 0.802, 18.408], [0.053, 0.615, 18.137], [5.086, 0.63, 23.891], [2.783, 2.168, 19.732], [7.893, 0.632, 23.824], [10.333, 0.63, 23.888], [0.076, 7.63, 18.073], [9.257, 0.642, 19.792], [7.896, 4.132, 23.837], [6.768, 7.55, 20.265], [6.516, 0.631, 22.359], [7.927, 2.388, 21.876], [8.081, 9.371, 19.706], [0.156, 5.882, 22.075], [10.338, 4.129, 23.89], [1.497, 0.598, 20.293], [1.27, 0.631, 22.366], [9.185, 5.878, 23.462], [1.065, 4.126, 16.378], [9.245, 7.649, 19.763], [6.519, 7.631, 22.358], [3.891, 7.862, 19.693], [2.713, 6.064, 19.77], [2.98, 0.486, 15.146], [4.907, 7.613, 16.694], [2.678, 2.377, 21.884], [8.285, 5.825, 19.745], [5.4, 2.381, 22.071], [8.285, 2.476, 19.756], [9.604, 5.739, 18.102], [0.788, 9.543, 14.672], [5.874, 0.621, 16.452], [3.952, 9.376, 16.108], [1.669, 2.215, 15.639], [3.084, 5.671, 15.924], [8.072, 1.854, 15.71], [6.916, 5.944, 18.145], [4.371, 5.538, 18.777], [5.035, 0.246, 13.981], [8.246, 9.901, 14.521], [6.466, 9.289, 18.396], [4.296, 2.267, 15.752], [9.542, 2.55, 18.039], [7.716, 8.053, 16.047]]}, "structure_after_r2SCAN": {"cell_angstrom": [10.5, 10.5, 29.0], "elements": "O O O O O O O O Si O Si O O O Si O Si O O Si O Si O O Si Si Si O O O Si O O O Si O Si O O O Si O O O O O O O O Si Si Si Si O Si O O O O Si O O Si O Si O Si O O O Si Si Hf O O Hf Hf O O O O Hf O O O O O Hf O Hf O O O O Hf O O Hf O Hf O Hf O O O O O O Hf O O O O Hf Hf Hf O Hf O O Hf O O O Hf O Hf O O O Hf Hf O O Hf O Hf O O O Hf O Hf O Ba O Ag Ag Ba Ba O O Ag O O Ag O Ba", "tags": "00101010110110110010100000011110010101010110100010100010111100111010101121212222121221211112112121121212221122221211212211212212212211211112121111111111111111", "positions_angstrom": [[5.346, 7.885, 5.428], [6.791, 5.822, 5.828], [6.296, 0.501, 10.352], [0.037, 2.566, 6.644], [6.344, 6.301, 11.873], [3.437, 4.273, 8.062], [8.648, 5.206, 12.068], [1.665, 0.792, 5.675], [3.677, 8.909, 11.141], [7.467, 0.99, 12.689], [1.586, 2.216, 6.438], [7.251, 4.988, 9.812], [0.564, 9.153, 10.462], [2.336, 8.826, 7.174], [7.64, 0.786, 9.469], [1.7, 3.427, 9.819], [7.77, 0.373, 6.276], [4.191, 5.452, 5.804], [6.588, 3.527, 11.948], [1.474, 7.513, 7.65], [5.091, 1.65, 12.184], [8.383, 5.905, 6.098], [7.542, 0.557, 7.872], [5.347, 9.317, 7.624], [9.937, 8.491, 5.888], [5.214, 8.133, 8.739], [2.143, 9.734, 5.813], [0.382, 3.884, 11.959], [4.995, 8.557, 12.023], [3.908, 8.44, 9.617], [10.164, 10.422, 10.87], [5.153, 6.782, 7.823], [8.458, 3.424, 7.963], [2.513, 2.291, 12.033], [2.932, 2.97, 8.878], [3.295, 10.463, 11.214], [5.375, 6.476, 6.226], [9.722, 10.153, 12.418], [8.534, 5.994, 7.723], [2.46, 7.973, 11.674], [9.028, 3.075, 6.465], [7.562, 8.722, 12.128], [9.855, 4.907, 9.735], [8.937, 9.77, 5.977], [0.318, 6.584, 11.501], [9.098, 7.178, 5.351], [3.725, 9.862, 5.372], [1.899, 6.135, 6.871], [7.857, 2.204, 10.283], [8.52, 4.809, 8.833], [6.378, 7.877, 11.446], [2.922, 4.879, 6.632], [5.168, 9.394, 5.995], [10.449, 7.977, 7.342], [8.16, 10.026, 12.929], [0.84, 8.941, 5.109], [6.422, 8.009, 9.822], [0.392, 1.361, 10.824], [8.914, 10.353, 9.875], [1.196, 2.719, 11.183], [6.382, 10.398, 5.562], [2.355, 1.893, 7.824], [1.186, 7.686, 10.687], [3.994, 2.226, 9.848], [6.656, 1.856, 11.487], [8.192, 1.866, 5.768], [3.762, 1.519, 11.313], [2.261, 3.598, 5.84], [1.576, 7.141, 9.223], [8.988, 4.465, 5.613], [10.07, 5.145, 11.32], [7.16, 4.936, 11.437], [3.848, 1.83, 23.542], [1.245, 8.829, 18.216], [2.559, 3.583, 23.912], [5.404, 6.863, 18.65], [1.183, 3.582, 22.442], [0.06, 8.832, 22.146], [7.84, 5.325, 21.951], [7.835, 8.827, 21.951], [10.257, 0.229, 16.306], [3.845, 8.83, 23.543], [10.168, 7.251, 16.202], [5.314, 5.331, 22.144], [4.999, 7.08, 23.963], [6.72, 3.606, 20.247], [2.587, 8.83, 21.959], [5.671, 3.593, 18.311], [1.547, 5.661, 18.176], [0.285, 3.594, 18.307], [5.181, 3.493, 16.414], [7.805, 7.079, 23.904], [6.64, 0.139, 20.262], [3.739, -0.276, 19.219], [1.182, 7.083, 22.444], [9.086, 8.891, 18.07], [2.554, 0.08, 23.914], [2.428, 8.816, 19.839], [1.327, 7.09, 20.347], [3.85, 5.33, 23.54], [1.475, 1.598, 18.3], [6.434, 3.582, 22.437], [4.427, 2.107, 18.97], [10.245, 7.083, 23.967], [5.001, 3.581, 23.964], [2.557, 7.083, 23.915], [9.337, 3.601, 20.146], [1.761, 3.585, 20.048], [9.093, 8.83, 23.535], [2.59, 5.334, 21.958], [0.063, 1.832, 22.146], [5.309, 8.832, 22.147], [6.904, 1.89, 18.232], [9.095, 1.831, 23.536], [5.572, 0.253, 18.474], [-0.038, 0.078, 18.248], [4.996, 0.081, 23.966], [2.69, 1.607, 19.794], [7.803, 0.083, 23.9], [10.244, 0.081, 23.964], [-0.07, 7.094, 18.1], [9.16, 0.108, 19.904], [7.806, 3.584, 23.913], [6.661, 6.992, 20.34], [6.426, 0.082, 22.434], [7.837, 1.839, 21.952], [7.976, 8.834, 19.804], [0.066, 5.333, 22.151], [10.248, 3.58, 23.966], [1.4, 0.043, 20.356], [1.18, 0.082, 22.442], [9.095, 5.329, 23.538], [0.939, 3.6, 16.477], [9.139, 7.11, 19.826], [6.429, 7.082, 22.434], [3.791, 7.302, 19.742], [2.604, 5.534, 19.836], [2.984, -0.027, 15.04], [4.81, 7.117, 16.765], [2.588, 1.828, 21.96], [8.181, 5.294, 19.817], [5.311, 1.832, 22.146], [8.196, 1.936, 19.852], [9.496, 5.191, 18.173], [0.692, 9.082, 14.752], [5.913, 0.023, 16.536], [3.925, 8.858, 16.022], [1.568, 1.683, 15.71], [3.06, 5.041, 16.096], [8.036, 1.571, 15.853], [6.804, 5.384, 18.226], [4.233, 4.982, 18.779], [5.077, -0.127, 13.936], [8.195, 9.742, 14.478], [6.365, 8.735, 18.498], [4.23, 1.689, 15.779], [9.462, 2.012, 18.152], [7.509, 8.0, 16.127]]}, "run_times": ["melt and quench of 2 cells with the learned potential PET-MAD, 64 runs (158 atoms): 1,926 to 5,491 s each on 4 vCPUs (AMD EPYC, Intel Xeon).", "r²SCAN relaxation, 122 runs (158 atoms): 113 to 1,238 s each on 16 vCPUs (AMD EPYC, Intel Xeon).", "HSE06 single point, 3 runs (158 atoms): 436 to 869 s each on 16 vCPUs (AMD EPYC, Intel Xeon)."]}